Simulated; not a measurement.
{"formula": "LiH2I", "space_group": "Cmcm", "property": "effective masses", "method": {"name": "r²SCAN+rVV10 without spin–orbit coupling or phonons, as the bare bands' conductivity masses, averaged over each edge's carriers at 300 K", "program": "The DFT code and BoltzTraP2 26.3.1", "known_error": "In our tests against HSE06 with spin–orbit coupling, r²SCAN's mean masses were 8% off for the electrons of 12 semiconductors and 13% off for the holes of nine, which were mostly too light."}, "notes": ["The layers lie in the ac plane.", "A carrier's mass is the harmonic mean over directions.", "The distance to the next band is the least at one k-point, among the states within 0.1 eV of the edge.", "Spin–orbit coupling on its heavy atoms can change the masses markedly.", "Coordinates of k are in the reciprocal axes of the conventional cell.", "The remaining notes are on the crystal's structure and ground state.", "The gap in r²SCAN+rVV10 is typically 20 to 30% too narrow, by our tests.", "With spin–orbit coupling a gap in r²SCAN+rVV10 is usually too narrow, so it needn't be nearer the real one than the gap without."], "values": {"electron_mass_mₑ": 0.58, "electron_masses_by_direction_mₑ": {"along a": 0.33, "along c": 0.72, "along b": 1.5}, "electron_mass_within_layers_mₑ": 0.45, "electron_density_of_states_mass_mₑ": 1.1, "effective_density_of_conduction_states_at_300_K_per_cm3": 2.7e+19, "conduction_bottom_at": "near k = (0, 1, 0.34)", "distance_to_the_next_conduction_band_eV": 0.31, "hole_mass_mₑ": 2.2, "hole_masses_by_direction_mₑ": {"along b": 1.5, "along c": 2.8, "along a": 2.9}, "hole_mass_within_layers_mₑ": 2.8, "hole_density_of_states_mass_mₑ": 3.3, "effective_density_of_valence_states_at_300_K_per_cm3": 1.5e+20, "valence_top_at": "near k = (0.22, 0, 0)", "distance_to_the_next_valence_band_eV": 0.13}, "structure": {"cell": {"a": 4.666, "b": 13.619, "c": 4.976}, "sites": [["Li", "4c", 0, 0.2396, 0.25], ["H", "8f", 0, 0.4379, 0.6751], ["I", "4c", 0, 0.852, 0.25]], "relaxed_in": "r²SCAN+rVV10", "starting_structure": "a calculated one from the Alexandria database"}, "ground_state": {"method": "r²SCAN+rVV10", "program": "dft", "energy_above_hull_meV_per_atom": 22, "magnetic_order": "none"}, "run_times": {"this_property": ["r²SCAN+rVV10 single point with band energies, 2 runs (8 atoms, 75 k-points): 4 s (bands at 2 k-points) and 7 s (bands at 70 k-points) on 4 vCPUs (Intel Xeon).", "r²SCAN+rVV10 single point with band energies, 5 runs (8 atoms, 75 k-points): from 3 s (bands at 202 k-points) to 11 s (bands at 320 k-points) on 16 vCPUs, summing to 38 s.", "BoltzTraP2, band interpolation and Boltzmann transport (8 atoms, 5 bands, 771 irreducible k-points): 34 s on 4 vCPUs (Intel Xeon).", "Together these used 13 vCPU-minutes."]}}